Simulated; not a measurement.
{"formula": "Mo2O4(P2O7)", "space_group": "Pnma", "property": "Bader charges", "method": {"name": "r²SCAN, with Bader's analysis of the density", "program": "our DFT code", "known_error": "In our tests on over 100 crystals, our DFT code's and VASP's mean charges of an element differed by 0.01 e in the median, and by about 0.3 e at most, in perchlorates, where our DFT code's match a calculation with all the electrons."}, "notes": ["Sites are numbered by element in the order of the structure's list, and are given only where an element's atoms differ by 0.05 e or more.", "A Bader charge is not an oxidation state: in a salt it's usually smaller, and in an alloy it also counts how the atoms share the space.", "Our own script averages the atoms' charges, and gives any maximum of the density on a bond between two like atoms of a non-metal or metalloid to those atoms.", "The remaining notes are on the crystal's structure and ground state.", "A real form can lie above another if it is made at high pressure or temperature. DFT can also misrank two forms, as r²SCAN puts rutile above anatase, and hcp Co above bcc.", "In a wide-gap oxide of Ti, V, Nb, Ta, Mo or W, the gap in r²SCAN is typically 0 to 15% below the measured edge of absorption, by our tests."], "values": {"mean_charges_e": {"Mo": 2.86, "P": 3.92, "O": -1.23}, "charges_of_unlike_sites_e": {"O1": -0.72, "O2": -1.51, "O3": -0.9, "O4": -0.71, "O5": -0.91, "O6": -1.53, "O7": -1.61, "O8": -1.42, "O9": -1.42}, "mean_basin_volumes_Å3": {"Mo": 9.2, "P": 2.8, "O": 16.3}}, "structure": {"cell": {"a": 12.681, "b": 6.315, "c": 10.621}, "sites": [["Mo", "4c", -0.0005, 0.25, 0.2231], ["Mo", "4c", 0.2498, 0.25, 0.4778], ["P", "4c", 0.0306, 0.25, 0.6883], ["P", "4c", 0.3436, 0.25, 0.9861], ["O", "4c", 0.046, 0.25, 0.0758], ["O", "4c", 0.107, 0.25, 0.5806], ["O", "4c", 0.112, 0.25, 0.3145], ["O", "4c", 0.3299, 0.25, 0.6019], ["O", "4c", 0.3363, 0.25, 0.3516], ["O", "4c", 0.4101, 0.25, 0.1006], ["O", "4c", 0.414, 0.25, 0.8633], ["O", "8d", 0.037, 0.0547, 0.7719], ["O", "8d", 0.2265, 0.5558, 0.4703]], "relaxed_in": "r²SCAN", "starting_structure": "a measured one from the Crystallography Open Database"}, "ground_state": {"method": "r²SCAN", "program": "our DFT code", "energy_above_hull_meV_per_atom": 17, "magnetic_order": "none"}, "notes_on_the_results": {"notes": ["The basins leave out 4% of the cell, where the density is under 0.001 electrons per bohr³.", "The remaining notes are on the crystal's structure and ground state.", "The crystal lies 17 meV per atom above another structure of this formula, one built by analogy with a form of W₂P₂O₁₁, in space group Pnma too but with its atoms arranged differently."]}, "run_times": {"this_property": ["Our DFT code, r²SCAN single point with Bader charges (60 atoms, 54 k-points): 61 s on 16 vCPUs (AMD EPYC)."]}}